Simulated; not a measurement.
{"formula": "YScO2(O2)", "space_group": "Cm", "property": "point defect", "of": {"defect": "Cl on O's site", "site": ["O", "2a", 0.7762, 0, 0.6639]}, "method": {"name": "HSE06 supercell at one k-point, with the atoms held where r²SCAN left them after a search in PBEsol, and corrected for its size", "program": "VASP 6.6.1, with our DFT code for the band gap and the permittivities, and pydefect 0.10.1 for the correction"}, "notes": ["Only the nearest neighbours are listed, so longer bonds may be left out.", "The remaining notes are on the crystal's structure and ground state.", "The gap in r²SCAN is typically 20 to 30% too narrow, by our tests."], "caution": "Some of these results are doubtful; see the notes after them.", "structure": {"cell": {"a": 6.687, "b": 3.558, "c": 5.945, "beta": 96.06}, "sites": [["Y", "2a", 0, 0, 0], ["Sc", "2a", 0.3608, 0, 0.4551], ["O", "2a", 0.038, 0, 0.3874], ["O", "2a", 0.3278, 0, 0.0969], ["O", "2a", 0.5855, 0, 0.7637], ["O", "2a", 0.7762, 0, 0.6639]], "relaxed_in": "r²SCAN", "starting_structure": "a calculated one from the Alexandria database"}, "values": {"host_band_gap_eV": 5.45, "stable_charges": [1, -1], "transition_levels": [{"charges": "+1/-1", "above_valence_band_eV": 2.39, "below_conduction_band_eV": 3.06}]}, "ground_state": {"method": "r²SCAN", "program": "our DFT code", "energy_above_hull_meV_per_atom": 76, "magnetic_order": "none"}, "notes_on_the_results": {"notes": ["Charges from +1 to −1 were calculated, in a supercell of 78 atoms whose images lie 9.8 Å apart. There, at one mean-value k-point, away from Γ, VASP relaxed 13 defect structures with PBEsol, and then, with r²SCAN, the best at each charge that the defect held. A relaxation stops, often at its first step in the second functional, once it is predicted to gain under 4 meV more in the first or 8 meV in the second, and that gain is counted. One that runs out of steps may have up to 50 meV left. The size correction (after Kumagai and Oba) uses a static permittivity of 11.9 to 13.9 by axis. Of three sites it is on the one that is lowest at a charge of +1, by 0.45 and 1.21 eV in PBEsol. Its other charges were started only there, and on another site its levels may differ. Of the four sites that O has, only three were calculated.", "VASP then ran HSE06 on three of the defect's structures and on the perfect cell, with the atoms held. Those are the states that were stable in r²SCAN or might become so, and the hybrid hasn't tested any other charge. The valence-band top is the perfect cell's highest level, moved by r²SCAN's step from its k-point to the true top, and the gap of 5.4 eV is HSE06's by our DFT code.", "As the Fermi level rises through the gap, the defect's charge goes from +1 to −1. (+1/−1) lies 2.39 eV above the valence-band top and 3.06 eV below the conduction-band bottom. It takes more than one electron at once (negative U), and there the charge 0 lies 0.17 eV higher.", "Counting from the valence-band top, the study from r²SCAN's energies, in the same gap, has (+1/−1) at 2.27 eV.", "At a charge of +1, it has 1 O at 1.64 Å, where O had 1 O at 1.46 Å. At a charge of −1, it has 3 Y at 2.62 to 3.09 Å, 3 Sc at 2.62 to 2.71 Å and 8 O at 2.67 to 3.02 Å, where O had 8 O at 1.46 to 3.12 Å, 2 Sc at 2.27 Å and 1 Y at 2.37 Å, and lies 0.4 Å off the site, and one O atom has moved 1.6 Å away from the defect's site.", "At a charge of +1, HSE06 leaves a force of 1.0 eV/Å, net of any in the perfect cell, on an atom, so that state might gain up to some tenths of an eV by relaxing.", "HSE06 often makes so wide a gap too narrow, by a few tenths of an eV or, in the widest, by over 2 eV, so levels may lie further from one edge or both than is given, and one just inside the true gap may be missed."], "on_the_method": {"known_error": "Twenty donors' levels were 0.13 eV from measured ones on average, but the eight deeper than 0.1 eV were 0.3 off and the worst 1.2."}}, "run_times": {"this_property": ["Our DFT code, r²SCAN single point (6 atoms, 128 k-points): 7 s on 4 vCPUs (Intel Xeon 6975P-C).", "Our DFT code, HSE06 single point with band energies (6 atoms, 100 k-points, bands at 5 k-points): 29 s on 16 vCPUs (AMD EPYC).", "Our DFT code, r²SCAN single point with band energies (6 atoms, 288 k-points, bands at 4 k-points): 7 s on 4 vCPUs (AMD EPYC).", "Our DFT code, r²SCAN DFPT Γ-point phonons, permittivity and Born charges with their ground state (6 atoms, 128 k-points, further k-points of its own for the field's response): 10 s on 16 vCPUs (AMD EPYC).", "pydefect, finite-size charge corrections, 14 runs: 2 to 3 s each on 4 vCPUs (AMD EPYC), summing to 33 s.", "Its runs, timed or not, include those on the perfect crystal, and the semilocal search for the defect's structures."]}}